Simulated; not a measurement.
{"formula": "Cs2ZrBi2", "space_group": "Ibam", "property": "refractive index and optical absorption", "method": {"name": "r²SCAN with spin–orbit coupling, by independent particles, with the shift that would give HSE06's gap without the coupling, and without excitons, local fields or phonons", "program": "dft", "known_error": "In our tests it missed 15 measured gaps of compounds of Tl, Pb or Bi by 0.4 eV on average, mostly too low, and eight refractive indices were 4% too high."}, "notes": ["Each transition is smeared by 0.1 eV, which limits how well an onset is placed.", "The remaining notes are on the crystal's structure and ground state.", "The ground state's two gaps alone don't show whether spin–orbit coupling has inverted the bands.", "Without spin–orbit coupling, the gap in r²SCAN+rVV10 of a compound of Pb, Bi or Po can be far wider than the real one, as it is in PbTe and Bi₂Te₃."], "caution": "Some of these results are doubtful; see the notes after them.", "values": {"refractive_index_at_long_wavelengths": 3.07, "electronic_permittivity": 9.41, "refractive_index_at_589_nm": 2.93, "refractive_index_at_589_nm_by_polarisation": {"along a": 2.72, "along b": 2.66, "along c": 3.38}, "birefringence_at_long_wavelengths": 1.374, "birefringence_at_589_nm": 0.713, "abbe_number": null, "onset_of_direct_absorption_at_1_per_μm_eV": 0.64, "onset_above_band_gap_eV": 0.08, "onset_of_direct_absorption_at_10_per_μm_eV": 0.88, "direct_absorption_at_589_nm_per_μm": 15, "efficiency_of_an_ideal_solar_cell_0.5_μm_thick_by_direct_absorption_percent": 16.2}, "structure": {"cell": {"a": 8.314, "b": 15.693, "c": 7.432}, "sites": [["Cs", "8j", 0.1517, 0.3493, 0], ["Zr", "4a", 0, 0, 0.25], ["Bi", "8j", 0.1839, 0.1016, 0]], "relaxed_in": "r²SCAN+rVV10", "starting_structure": "a calculated one from the Alexandria database"}, "ground_state": {"method": "r²SCAN+rVV10", "program": "dft", "energy_above_hull_meV_per_atom": 17, "magnetic_order": "none"}, "notes_on_the_results": {"notes": ["Every transition is moved up by 0.20 eV, which without the coupling would make the least direct gap 0.73 eV, as in HSE06. The coupling narrows r²SCAN's least direct gap by 0.09 eV, to 0.44 eV, which the shift makes 0.64 eV. It narrows r²SCAN's band gap by 0.08 eV, and the same change turns the 0.63 eV in HSE06 into 0.56 eV.", "The absorption at 589 nm is rough: near that height above the edge, a sum on this k-mesh without the coupling is up to 40% off the converged absorption. The absorption that is given below without the coupling is the converged one.", "Some polarisation reaches 1 per μm at 0.64 eV, and at 1.09 eV all of them do, a spread of 0.45 eV. By axis, it is first reached at 1.09 eV along a, 0.74 eV along b and 0.64 eV along c.", "Up to 8 eV, the mean ε₂, smoothed by 0.1 eV, has peaks of 8.0 at 1.0 eV, 6.6 at 2.4 eV, 7.4 at 3.3 eV and 7.2 at 4.7 eV.", "Light of 589 nm lies above the direct gap, so the index there is the real part of a complex one, which we haven't tested and which can change fast with the wavelength. The mean index doesn't rise from 656 nm to 486, where it is 2.97 and 2.23, so it has no Abbe number.", "Sunlight (AM1.5G) offers 64.6 mA/cm² above the band gap of 0.56 eV, of which a film 500 nm thick on a mirror, with no reflection at its front, absorbs 60.9 by direct transitions. With only the radiative loss of a perfect absorber with that gap, a film's efficiency would be 16.2%.", "Without the coupling, by the same functional and shift, absorption would reach 1 per μm at 0.73 eV, which is 0.10 eV above its band gap of 0.63 eV; the spread between polarisations would be 0.73 eV; at 589 nm the absorption would be 12 per μm and the index 2.89; a film's efficiency would be 19.3%.", "The onsets share the error of HSE06's gap. In our tests on 27 semiconductors to which it gave under 1 eV, HSE06 missed the measured gap by 0.2 eV on average."]}, "run_times": {"this_property": ["r²SCAN single point, 2 runs (10 atoms): 15 s (3×3×3 k-mesh) and 23 s (75 k-points) on 4 vCPUs (Intel Xeon).", "r²SCAN single point with band energies (10 atoms, 48 k-points, bands at 63 k-points): 29 s on 16 vCPUs (Intel Xeon).", "r²SCAN single point with band energies (10 atoms, 48 k-points, bands at 18 k-points): 28 s on 4 vCPUs (Intel Xeon).", "HSE06 single point with band energies (10 atoms, 32 k-points, bands at 5 k-points): 43 s on 32 vCPUs (Intel Xeon).", "r²SCAN+SOC single point with band energies (10 atoms, 32 k-points, with a search for the band edges over many further k-points): 31 s on 16 vCPUs (Intel Xeon).", "r²SCAN+SOC ground state and band symmetries (10 atoms, 4×4×4 k-mesh): 3.1 min on 16 vCPUs (Intel Xeon).", "r²SCAN+SOC single point with independent-particle optics (10 atoms, 135 k-points, 1,080-point k-mesh for the optics, 298 bands): 16 min on 16 vCPUs (Intel Xeon).", "r²SCAN single point with independent-particle optics (10 atoms, 135 k-points, 1,080-point k-mesh for the optics, 149 bands): 37 s on 16 vCPUs (AMD EPYC).", "r²SCAN single point with independent-particle optics (10 atoms, 75 k-points, 149 bands, k·p interpolation between the k-points): 3.1 min on 4 vCPUs (Intel Xeon).", "Together these used 6.3 vCPU-hours."]}}